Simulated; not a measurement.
{"formula": "In", "space_group": "Fddd", "property": "electric field gradients and quadrupole couplings", "method": {"name": "r²SCAN", "program": "dft", "known_error": "In our tests on 74 crystals, 83 quadrupole couplings of various elements lay typically 10% from the measured ones, and within 25% four times in five, though small ones can be far off."}, "notes": ["The gradients are for atoms at rest. Vzz is the tensor's principal value of largest size. A coupling is the size of eQVzz/h, for the isotope's tabulated quadrupole moment Q (Stone, IAEA, INDC(NDS)-0833, 2021).", "Spin–orbit coupling is left out, which can move the gradients at and beside In. In our tests it moved some heavy elements' by next to nothing, and Bi's in Bi₂Se₃ by over half."], "caution": "Some of these results are doubtful; see the notes after them.", "structure": {"origin_choice": 2, "cell": {"a": 3.219, "b": 5.804, "c": 11.287}, "sites": [["In", "8a", 0.125, 0.125, 0.125]], "relaxed_in": "r²SCAN", "starting_structure": "a calculated one from the Alexandria database"}, "values": {"sites": {"In": {"Vzz_1e21_V_per_m2": -1.36, "asymmetry": 0.35, "Vzz_axis": "along a (towards a neighbouring In)", "isotope": "115In", "quadrupole_coupling_size_MHz": 25.3, "highest_NQR_line_MHz": 4.18}}}, "measured": ["Measured on In (I4/mmm): quadrupole coupling 45.24 MHz (for In, for ¹¹⁵In, at 4.2 K, by nuclear quadrupole resonance, on a polycrystal)."], "ground_state": {"method": "r²SCAN", "program": "dft", "energy_above_hull_meV_per_atom": 0, "magnetic_order": "none"}, "notes_on_the_results": {"notes": ["At In, a coarser mesh of k-points changes the gradient by 5%.", "By Löwdin's projections, In's p orbital along the axis of Vzz holds 0.58 electrons, and the two across it 0.56 each on average. These counts move charge from anions to cations, so they compare only between sites with like neighbours, and to about 0.03 electron. In our tests an imbalance of under 0.2 electron followed the gradient poorly."]}, "run_times": {"this_property": ["r²SCAN single point with electric field gradients (2 atoms, 20,480 k-points): 14 s on 16 vCPUs (AMD EPYC).", "r²SCAN single point with electric field gradients (2 atoms, 7,500 k-points): 23 s on 4 vCPUs (AMD EPYC).", "r²SCAN single point (2 atoms, 4,000 k-points): 21 s on 16 vCPUs (AMD EPYC).", "Together these used 11 vCPU-minutes."]}}